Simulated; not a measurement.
{"series": "Loss of OH from Ga(OH)ₙ as a radical, in the gas", "what_changes": "the number of ligands, n", "about": "These values are gathered from the members' own records, and the series may have further members that aren't given here. A pair of members is compared in the methods that have both. The methods disagree on it if two put it in opposite orders, each by more than any stated margin, and it's otherwise too close to tell if one is within that margin. Signs are counted likewise. A percentage is null where the mean size is within the margin. Agreement between methods doesn't show that they're right.", "quantities": [{"quantity": "the reaction's enthalpy at 298 K, in kJ/mol", "methods_and_checks": ["Single points, in Gaussian bases, on PBE0-D3(BJ) structures, with shared vibrational and spin–orbit terms. CCSD(T) is in a triple-zeta basis, with MP2's correction to quadruple zeta. A member may never have been made. The check that follows covers only the members that are marked as within it. On 36 measured main-group bond enthalpies (nearly all to H, halogens or alkyls, and none of them to Ga or In), ωB97M-V is off by a mean of 10 kJ/mol (3.1%), and passes the marks that were set beforehand."], "members": [{"member": "Ga(OH)3", "ωB97M-V": 419.9, "PBE0-D3(BJ)": 408.4, "r²SCAN-D4": 405.2, "ωB97M(2)": 428.3, "CCSD(T)": 433.2}, {"member": "Ga(OH)2", "ωB97M-V": 203.9, "PBE0-D3(BJ)": 212.2, "r²SCAN-D4": 225.7, "ωB97M(2)": 213.0, "CCSD(T)": 203.5}, {"member": "Ga(OH)", "ωB97M-V": 453.2, "PBE0-D3(BJ)": 442.1, "r²SCAN-D4": 450.2, "ωB97M(2)": 460.8, "CCSD(T)": 454.5}], "agreement": {"margin": 4.0, "all methods": {"on_each_member's_sign": {"agree": 3, "disagree": 0}, "on_each_pair's_order": {"agree": 3, "disagree": 0}}, "PBE0-D3(BJ) against ωB97M-V": {"on_each_member's_sign": {"agree": 3, "disagree": 0}, "on_each_pair's_order": {"agree": 3, "disagree": 0}, "mean_difference": -4.77, "mean_absolute_difference_as_percent_of_the_mean_size": 2.9, "mean_absolute_difference_in_changes_between_members_as_percent_of_their_mean_size": 7.9}, "r²SCAN-D4 against ωB97M-V": {"on_each_member's_sign": {"agree": 3, "disagree": 0}, "on_each_pair's_order": {"agree": 3, "disagree": 0}, "mean_difference": 1.37, "mean_absolute_difference_as_percent_of_the_mean_size": 3.7, "mean_absolute_difference_in_changes_between_members_as_percent_of_their_mean_size": 14.6}, "ωB97M(2) against ωB97M-V": {"on_each_member's_sign": {"agree": 3, "disagree": 0}, "on_each_pair's_order": {"agree": 3, "disagree": 0}, "mean_difference": 8.37, "mean_absolute_difference_as_percent_of_the_mean_size": 2.3, "mean_absolute_difference_in_changes_between_members_as_percent_of_their_mean_size": 0.6}, "CCSD(T) against ωB97M-V": {"on_each_member's_sign": {"agree": 3, "disagree": 0}, "on_each_pair's_order": {"agree": 3, "disagree": 0}, "mean_difference": 4.73, "mean_absolute_difference_as_percent_of_the_mean_size": 1.4, "mean_absolute_difference_in_changes_between_members_as_percent_of_their_mean_size": 5.5}}}, {"quantity": "the length of the bond that breaks, in Å", "methods_and_checks": ["Relaxed in PBE0-D3(BJ), in the DFT code. On 33 measured gas-phase bond lengths, PBE0-D3(BJ) is off by a mean of 0.009 Å (0.5%), and passes the marks that were set beforehand."], "members": [{"member": "Ga(OH)3", "PBE0-D3(BJ)": 1.766}, {"member": "Ga(OH)2", "PBE0-D3(BJ)": 1.79}, {"member": "Ga(OH)", "PBE0-D3(BJ)": 1.805}]}]}